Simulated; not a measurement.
{"formula": "Ba2Ti3S8", "space_group": "C2/m", "property": "electric field gradients and quadrupole couplings", "method": {"name": "r²SCAN+rVV10", "program": "dft", "known_error": "In our tests on 74 crystals, 83 quadrupole couplings of various elements lay typically 10% from the measured ones, and within 25% four times in five, though small ones can be far off."}, "notes": ["The gradients are for atoms at rest. Vzz is the tensor's principal value of largest size. A coupling is the size of eQVzz/h, for the isotope's tabulated quadrupole moment Q (Stone, IAEA, INDC(NDS)-0833, 2021). A site's number counts its element's sites in the structure's order."], "caution": "Some of these results are doubtful; see the notes after them.", "values": {"sites": {"Ba": {"Vzz_1e21_V_per_m2": -13.8, "asymmetry": 0.24, "isotope": "137Ba", "quadrupole_coupling_size_MHz": 79.0, "highest_NQR_line_MHz": 39.9}, "Ti1": {"Vzz_1e21_V_per_m2": 2.51, "asymmetry": 0.12, "Vzz_axis": "towards a neighbouring S", "isotope": "49Ti", "quadrupole_coupling_size_MHz": 15.0, "highest_NQR_line_MHz": 3.21}, "Ti2": {"Vzz_1e21_V_per_m2": -2.41, "asymmetry": 0.28, "Vzz_axis": "at 72° to its shortest bond (to S)", "isotope": "49Ti", "quadrupole_coupling_size_MHz": 14.4, "highest_NQR_line_MHz": 3.06}, "S1": {"Vzz_1e21_V_per_m2": -2.41, "asymmetry": 0.83, "isotope": "33S", "quadrupole_coupling_size_MHz": 4.05, "highest_NQR_line_MHz": 2.24}, "S2": {"Vzz_1e21_V_per_m2": -2.62, "asymmetry": 0.75, "isotope": "33S", "quadrupole_coupling_size_MHz": 4.39, "highest_NQR_line_MHz": 2.39}, "S3": {"Vzz_1e21_V_per_m2": 2.36, "asymmetry": 0.93, "isotope": "33S", "quadrupole_coupling_size_MHz": 3.96, "highest_NQR_line_MHz": 2.25}}}, "structure": {"cell": {"a": 14.73, "b": 7.216, "c": 6.308, "beta": 107.39}, "sites": [["Ba", "4i", 0.2593, 0, 0.8192], ["Ti", "2a", 0, 0, 0], ["Ti", "4h", 0, 0.2615, 0.5], ["S", "4i", 0.0949, 0, 0.3891], ["S", "4i", 0.3947, 0, 0.533], ["S", "8j", 0.0928, 0.2353, 0.888]], "relaxed_in": "r²SCAN+rVV10", "starting_structure": "a calculated one from the Alexandria database"}, "ground_state": {"method": "r²SCAN+rVV10", "program": "dft", "energy_above_hull_meV_per_atom": 104, "magnetic_order": "none"}, "notes_on_the_results": {"notes": ["Where the asymmetry is near 1, Vzz's sign and axis say little.", "The remaining notes are on the crystal's structure and ground state.", "At its size, the gap in r²SCAN+rVV10 is typically 20 to 40% too narrow, by our tests, and can be under half the real one."]}, "run_times": {"this_property": ["r²SCAN+rVV10 single point with electric field gradients (13 atoms, 120 k-points): 10 s on 16 vCPUs (AMD EPYC)."]}}